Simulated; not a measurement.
{"formula": "La2Au6Si3", "space_group": "P-62m", "property": "orbital make-up of the electronic states", "method": {"name": "r²SCAN, with Löwdin's projections of the states", "program": "our DFT code", "known_error": "In our tests on 61 crystals, our DFT code and VASP agreed within 0.05 eV on a centre and 1 point on a share nine times in ten, but another choice of orbitals often changes a share by 10 to 60% of itself, and typically moves a centre by 0.1 eV, or by 0.3 for an early metal's d and 0.7 for a metal's p."}, "notes": ["Our DFT code projects the states on free atoms' orbitals, made orthogonal by Löwdin's method, and our own script averages over energy, so counts and shares are approximate.", "A shell's centre is the mean energy of the middle 80% of its filled states, over all its element's atoms, and its marks are the means around their 10% and 90% points. Its count includes its share of the bonds, so a formally empty shell has one too.", "Energies are from the Fermi level, and states are counted down to −12 eV, or −17 for La 5d and Si 3p. A shell may have gaps between its marks, so its centre is a mean and needn't be a level. Weight in a distant band can pull a mark far out, and the centre too.", "Densities of states are of both spins, and are converged to about 5%, except beside narrow peaks and in dips. Those at the Fermi level are averaged over about 0.1 eV, so beside a steep edge they take in its tail.", "The rest of the states lies in shells that aren't named, such as most elements' outer s, or in no orbital, as between the atoms. Most metals' empty p shells aren't projected on, so their neighbours' counts and shares take in part of that weight.", "The d shell of La is wide enough to take in part of the neighbours' states, so its weight in the filled states and at the Fermi level can be too high.", "The f shell of La is empty in the free atom, so its count is mixed in from other states, and its weight in the filled states and at the Fermi level depends much on the projection.", "These states are calculated without spin–orbit coupling, which would split Au 5d."], "structure": {"cell": {"a": 7.692, "c": 4.415}, "sites": [["La", "2c", "1/3", "2/3", 0], ["Au", "3f", 0.2115, 0, 0], ["Au", "3g", 0.6685, 0, 0.5], ["Si", "3g", 0.3464, 0, 0.5]], "relaxed_in": "r²SCAN", "starting_structure": "a calculated one from the Alexandria database"}, "values": {"filled_shells": {"La 5d": {"electrons_per_atom": 2.2, "centre_eV": -3.11, "lower_mark_eV": -7.6, "upper_mark_eV": -0.4}, "La 4f": {"electrons_per_atom": 0.2, "centre_eV": -2.4, "lower_mark_eV": -6.0, "upper_mark_eV": -0.2}, "Au 5d": {"electrons_per_atom": 9.6, "centre_eV": -5.2, "lower_mark_eV": -6.6, "upper_mark_eV": -3.5}, "Si 3p": {"electrons_per_atom": 3.1, "centre_eV": -3.73, "lower_mark_eV": -6.8, "upper_mark_eV": -0.6}}, "states_at_the_fermi_level_per_eV_per_atom": 0.41, "mean_states_per_eV_per_atom_in_ranges_from_the_fermi_level": {"−1.5 to 0 eV": 0.41, "−0.3 to 0 eV": 0.44, "0 to 0.3 eV": 0.46, "0 to 1.5 eV": 0.36}, "shares_at_the_fermi_level_percent": {"Si 3p": 31, "La 5d": 26, "Au 5d": 14, "La 4f": 4, "the rest": 24}, "states_at_the_fermi_level_per_eV_per_atom_of_its_element": {"La 5d": 0.59, "La 4f": 0.092, "Au 5d": 0.1, "Si 3p": 0.46}}, "ground_state": {"method": "r²SCAN", "program": "our DFT code", "energy_above_hull_meV_per_atom": 0, "magnetic_order": "none"}, "notes_on_the_results": {"notes": ["Within 1.5 eV of the Fermi level the density of states, per eV and atom and averaged over about 0.1 eV, is highest (0.48) at +0.20 eV. Within 1.5 eV of the Fermi level it is lowest (0.029) at +1.45 eV."]}, "run_times": {"this_property": ["Our DFT code, r²SCAN single point with density of states (11 atoms, 288 k-points, 1,500-point k-mesh for the density of states): 31 s on 16 vCPUs (AMD EPYC)."]}}